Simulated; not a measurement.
{"series": "Planar faults in rock-salt PbTe", "what_changes": "the fault or slip", "about": "These values are gathered from the members' own records, and the series may have further members that aren't given here. A pair of members is compared in the methods that have both. The methods disagree on it if two put it in opposite orders, each by more than any stated margin, and it's otherwise too close to tell if one is within that margin. Signs are counted likewise. A percentage is null where the mean size is within the margin. Agreement between methods doesn't show that they're right.", "quantities": [{"quantity": "the fault's energy, in mJ/m²", "methods_and_checks": ["r²SCAN relaxed a member in the DFT code, with plane waves and PAW, and any other functional is a single point on that structure, scaled to its own volume but for HSE06 and TASK. Boundaries of this sort haven't been checked against measurements."], "members": [{"member": "coherent twin boundary through the anions on (1 1 1)", "r2SCAN": 68.5, "HSE06": 69.5, "PBEsol": 69.2, "LDA": 77.7}, {"member": "coherent twin boundary through the cations on (1 1 1)", "r2SCAN": 211.0, "HSE06": 205.0, "PBEsol": 188.0, "LDA": 202.0}], "agreement": {"margin": 2.0, "all methods": {"on_each_member's_sign": {"agree": 2, "disagree": 0}, "on_each_pair's_order": {"agree": 1, "disagree": 0}}, "HSE06 against r2SCAN": {"on_each_member's_sign": {"agree": 2, "disagree": 0}, "on_each_pair's_order": {"agree": 1, "disagree": 0}, "mean_difference": -2.5, "mean_absolute_difference_as_percent_of_the_mean_size": 2.5, "mean_absolute_difference_in_changes_between_members_as_percent_of_their_mean_size": 4.9}, "PBEsol against r2SCAN": {"on_each_member's_sign": {"agree": 2, "disagree": 0}, "on_each_pair's_order": {"agree": 1, "disagree": 0}, "mean_difference": -11.1, "mean_absolute_difference_as_percent_of_the_mean_size": 8.5, "mean_absolute_difference_in_changes_between_members_as_percent_of_their_mean_size": 16.6}, "LDA against r2SCAN": {"on_each_member's_sign": {"agree": 2, "disagree": 0}, "on_each_pair's_order": {"agree": 1, "disagree": 0}, "mean_difference": 0.1, "mean_absolute_difference_as_percent_of_the_mean_size": 6.5, "mean_absolute_difference_in_changes_between_members_as_percent_of_their_mean_size": 12.8}}}, {"quantity": "the narrowing of the gap in the repeated cell, in eV", "methods_and_checks": ["Repeating the fault confines an edge that it doesn't bind, which lessens a narrowing or makes it negative. A lone fault has no such part. r²SCAN relaxed a member in the DFT code, with plane waves and PAW, and any other functional is a single point on that structure, scaled to its own volume but for HSE06 and TASK. Against 12 measured falls of an exciton's energy at stacking faults, HSE06's narrowing had a median error of 23% (0.03 eV). It was within 15% for six of seven faults in 4H-SiC and 78% too large for the (4,1) fault, and 31 to 52% too small in GaN, ZnO and GaAs. Other boundaries' levels weren't checked. Cells half as long again moved five narrowings by 0.02 eV (14%) on average, and more than doubled 3C-SiC's, which is polar."], "members": [{"member": "coherent twin boundary through the anions on (1 1 1)", "HSE06": 0.093, "r2SCAN": 0.085, "TASK": 0.102}, {"member": "coherent twin boundary through the cations on (1 1 1)", "HSE06": 0.03, "r2SCAN": 0.049, "TASK": 0.063}], "agreement": {"margin": 0.01, "all methods": {"on_each_member's_sign": {"agree": 2, "disagree": 0}, "on_each_pair's_order": {"agree": 1, "disagree": 0}}, "r2SCAN against HSE06": {"on_each_member's_sign": {"agree": 2, "disagree": 0}, "on_each_pair's_order": {"agree": 1, "disagree": 0}, "mean_difference": 0.0055, "mean_absolute_difference_as_percent_of_the_mean_size": 22.0, "mean_absolute_difference_in_changes_between_members_as_percent_of_their_mean_size": 42.9}, "TASK against HSE06": {"on_each_member's_sign": {"agree": 2, "disagree": 0}, "on_each_pair's_order": {"agree": 1, "disagree": 0}, "mean_difference": 0.021, "mean_absolute_difference_as_percent_of_the_mean_size": 34.1, "mean_absolute_difference_in_changes_between_members_as_percent_of_their_mean_size": 38.1}}}]}